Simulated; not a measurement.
{"subject": "a clean grain boundary", "material": "Rh (fcc)", "boundary": "Σ25 (534)[11-2] symmetric tilt boundary", "method": "Plane-wave PAW DFT in our DFT code, at 0 K, without vibrations or spin–orbit coupling. The cell is a periodic bicrystal of 90 atoms, with two equivalent boundaries about 12 Å apart. r²SCAN relaxed its atoms (to 0.01 eV/Å, from a shaken start in place of the program's test for saddles) and its third vector, with the other two held at r²SCAN's bulk lattice. The boundary's energy is the bicrystal's excess over the perfect crystal, on the same k-points in the plane. The work of separation is the energy to part one boundary into two faces in the same repeat, so it has no plastic work and no larger reconstruction. The faces are as the cut leaves them, and may keep part of the boundary. r²SCAN relaxed the faces on a coarser mesh, and their energy is on the bicrystal's. The values in PBEsol and RPBE are single points on r²SCAN's structures, scaled evenly to each method's own bulk volume. The bicrystal's mesh has 68 k-points, a Gaussian smearing of 0.15 eV is extrapolated to none, and the smooth cutoff's middle is 450 eV in r²SCAN, 450 eV in PBEsol and 450 eV in RPBE. The search for lower electronic states was on for these energies.", "search": "Potentials only proposed the structures. 1,015 trials, many with annealing, varied the grains' slide and the boundary's number of atoms, in repeats of up to 2 coincidence cells. Most ran on the learned potential NEP89, and the learned potential PET-MAD ranked the best. The first two searches, which were independent, ended on the same energy. r²SCAN relaxed 3 candidates, and this is the lowest that ended soundly, or the simplest within 0.003 J/m² plus 0.7% of it. The cut is the weakest that the potential found among 77 flat and wavy ones.", "lab_check": "This sort missed its lab check, of clean boundaries in metals. The median of three of our higher-energy boundaries stood for a polycrystal. The energies were measured hot, and ours are at 0 K. Works of separation are unchecked.", "our_tests": "These are of samples from all our crystals. Of 62 boundaries searched again, about three times as long and from other seeds, 4 fell by 3 to 5% in energy and no other by over 1%. In 30, grains 1.7 times as thick changed the energy by 1.3% on average (at most 6.5%), and the excess volume by 0.03 Å (10% of its mean). Relaxing 13 again, with no symmetry and the program's own tolerances and test for saddles, left 12 within 0.5%, while one grain of the other transformed. On six, VASP's r²SCAN was within 3% of our DFT code's in the work of separation, and in the energy within 4%, or 0.003 J/m² for a twin of 0.02.", "geometry": {"relation": "The upper grain is the lower one turned by 180° about the boundary's normal.", "disorientation_deg": 51.7, "lower_grain's_directions": {"x": "[11-2]", "y": "[-571]"}, "r²SCAN_lattice_constants_A": [3.801, 3.801, 3.801], "in_series": ["symmetric tilt about [11-2], at 156.9° (the tilt angle, which is 0° on (1-10))"]}, "boundary_energy_J_m2": {"r²SCAN": 1.33, "PBEsol": 1.465, "RPBE": 1.193}, "work_of_separation_J_m2": {"r²SCAN": 3.72, "PBEsol": 4.03, "RPBE": 2.9}, "agreement": "The methods agree on the sign of the boundary's energy, and span 20% of r²SCAN's value. The methods agree on the sign of the work of separation, and span 30% of r²SCAN's value.", "r²SCAN_form": {"about": "A bond joins atoms within 3.24 Å. An atom is disturbed if its nearest shells, of twelve or more atoms, lie, as a root mean square, over a tenth of the shortest bond from their places in either grain. A hole's radius is the distance from its middle to the nearest nucleus. Counts are for one boundary.", "excess_volume_A3_per_A2": 0.25, "repeat_in_coincidence_cells": 1, "repeat's_area_A2": 51.1, "the_boundary's_plane_is": "a glide plane", "disturbed_atoms_per_nm2": 35.2, "net_bonds_missing_per_nm2": 15.7, "bonds_cut_in_separation_per_nm2": 39.2, "shortest_distances_A": {"bicrystal": {"Rh–Rh": 2.47}, "bulk": {"Rh–Rh": 2.69}}, "roomiest_hole's_radius_A": {"bicrystal": 2.18, "bulk": 1.9}}, "r²SCAN_sites": {"about": "The 10 most disturbed of the boundary's unlike sites, and then the bulk's.", "columns": ["element", "height_over_the_boundary_A", "in_each_repeat", "bonds", "shortest_bond_A", "mean_bond_A", "voronoi_volume_A3", "bader_charge_e"], "rows": [["Rh", 0.5, 2, 9, 2.47, 2.56, 13.6, 0.0], ["Rh", 1.74, 2, 12, 2.62, 2.76, 15.0, -0.01], ["Rh", 1.41, 2, 11, 2.53, 2.67, 14.1, -0.02], ["Rh", 1.65, 2, 12, 2.53, 2.69, 13.7, -0.03], ["Rh", 2.09, 2, 11, 2.56, 2.7, 14.7, -0.01], ["Rh", 0.56, 2, 11, 2.6, 2.67, 14.2, 0.0], ["Rh", 1.08, 2, 11, 2.47, 2.72, 14.8, 0.01], ["Rh", 0.51, 2, 12, 2.63, 2.77, 15.3, 0.0], ["Rh", 2.44, 2, 11, 2.54, 2.67, 14.3, 0.0], ["Rh", 2.74, 2, 12, 2.52, 2.69, 13.7, -0.01], ["Rh", "bulk", null, 12, 2.69, 2.69, 13.7, 0.0]]}, "r²SCAN_other_forms": [{"repeat_in_coincidence_cells": 1, "boundary_energy_J_m2": 1.42, "excess_volume_A3_per_A2": 0.26}, {"repeat_in_coincidence_cells": 2, "boundary_energy_J_m2": 1.469, "excess_volume_A3_per_A2": 0.27}], "r²SCAN_structure": {"about": "The relaxed bicrystal, in Cartesian Å. One boundary lies at z = 12.34, and the other at about 0.", "cell": [[4.655, 0.0, 0.0], [1.552, 10.971, 0.0], [0.0, 0.0, 24.689]], "atoms": ["Rh 4.68 4.20 0.50", "Rh 4.69 1.57 0.51", "Rh 2.33 3.00 0.56", "Rh 2.39 0.43 1.08", "Rh 1.51 10.03 1.41", "Rh 3.91 8.60 1.65", "Rh 1.58 7.28 1.74", "Rh 3.86 6.03 2.09", "Rh 1.57 4.73 2.44", "Rh 3.86 3.39 2.74", "Rh 1.53 2.08 2.94", "Rh 3.88 0.78 3.22", "Rh 3.11 10.42 3.49", "Rh 5.44 9.09 3.76", "Rh 3.10 7.79 4.02", "Rh 5.43 6.48 4.27", "Rh 3.11 5.16 4.57", "Rh 0.77 3.84 4.83", "Rh 3.09 2.52 5.13", "Rh 0.77 1.20 5.37", "Rh 4.65 10.85 5.63", "Rh 2.33 9.55 5.92", "Rh 4.65 8.23 6.17", "Rh 2.32 6.91 6.42", "Rh 4.66 5.61 6.72", "Rh 2.33 4.29 6.98", "Rh 4.67 2.97 7.22", "Rh 2.33 1.64 7.52", "Rh 4.65 0.33 7.78", "Rh 3.88 9.98 8.08", "Rh 1.56 8.67 8.32", "Rh 3.87 7.36 8.58", "Rh 1.54 6.04 8.86", "Rh 3.88 4.71 9.13", "Rh 1.58 3.41 9.41", "Rh 3.90 2.10 9.60", "Rh 1.54 0.76 9.90", "Rh 5.45 10.43 10.26", "Rh 3.07 9.17 10.60", "Rh 5.40 7.85 10.69", "Rh 3.15 6.43 10.93", "Rh 0.71 5.05 11.27", "Rh 0.77 2.49 11.79", "Rh 3.07 3.92 11.84", "Rh 3.08 1.28 11.84", "Rh 1.53 6.77 12.85", "Rh 1.52 9.40 12.85", "Rh 3.88 7.97 12.90", "Rh 3.82 10.54 13.42", "Rh 4.70 0.94 13.76", "Rh 2.29 2.37 14.00", "Rh 4.62 3.69 14.09", "Rh 2.35 4.94 14.43", "Rh 4.64 6.24 14.79", "Rh 2.35 7.59 15.08", "Rh 4.68 8.89 15.28", "Rh 2.32 10.19 15.56", "Rh 3.10 0.55 15.83", "Rh 0.76 1.88 16.11", "Rh 3.11 3.18 16.37", "Rh 0.78 4.50 16.61", "Rh 3.10 5.81 16.91", "Rh 5.43 7.13 17.17", "Rh 3.12 8.45 17.47", "Rh 5.43 9.77 17.71", "Rh 1.55 0.12 17.97", "Rh 3.88 1.42 18.27", "Rh 1.55 2.74 18.52", "Rh 3.88 4.07 18.77", "Rh 1.55 5.36 19.06", "Rh 3.88 6.68 19.32", "Rh 1.54 8.00 19.56", "Rh 3.88 9.33 19.86", "Rh 1.56 10.65 20.12", "Rh 2.32 0.99 20.42", "Rh 4.65 2.30 20.67", "Rh 2.34 3.61 20.93", "Rh 4.66 4.93 21.20", "Rh 2.33 6.26 21.47", "Rh 4.63 7.56 21.75", "Rh 2.31 8.87 21.95", "Rh 4.67 10.22 22.25", "Rh 0.75 0.54 22.60", "Rh 3.14 1.80 22.95", "Rh 0.81 3.12 23.04", "Rh 3.06 4.54 23.28", "Rh 5.49 5.92 23.61", "Rh 5.43 8.48 24.13", "Rh 3.14 7.05 24.18", "Rh 3.12 9.69 24.19"]}, "notes_on_the_results": {"doubts": ["In r²SCAN the cleaved cell is spin-polarised."]}, "run_times": ["search for the boundary's low forms, on the learned potential NEP89 (in LAMMPS) and the learned potential PET-MAD, 2 runs: 444 to 482 s each on 16 vCPUs (AMD EPYC).", "r²SCAN relaxation of the bulk, in our DFT code (1 atoms): 15 s on 16 vCPUs (AMD EPYC).", "r²SCAN relaxation of one form of the boundary, with single points of it and of the perfect crystal, in our DFT code, 2 runs (86 to 90 atoms): 418 to 492 s each on 16 vCPUs (AMD EPYC).", "r²SCAN relaxation of one form of the boundary, with single points of it and of the perfect crystal, in our DFT code (176 atoms): 471 s on 32 vCPUs (AMD EPYC).", "r²SCAN single points of the bicrystal and the perfect crystal, in our DFT code, 2 runs (86 to 90 atoms): 1,446 to 2,396 s each on 16 vCPUs (AMD EPYC).", "search for the weakest cut, on the learned potential PET-MAD (90 atoms): 145 s on 16 vCPUs (AMD EPYC).", "r²SCAN relaxation and single point of the cleaved cell, in our DFT code (90 atoms): 5,593 s on 32 vCPUs (AMD EPYC).", "PBEsol relaxation of the bulk, in our DFT code (1 atoms): 12 s on 16 vCPUs (AMD EPYC).", "PBEsol single points of the bicrystal and the perfect crystal, in our DFT code (90 atoms): 1,353 s on 16 vCPUs (AMD EPYC).", "PBEsol single point of the cleaved cell, in our DFT code (90 atoms): 797 s on 32 vCPUs (AMD EPYC).", "RPBE relaxation of the bulk, in our DFT code (1 atoms): 13 s on 16 vCPUs (AMD EPYC).", "RPBE single points of the bicrystal and the perfect crystal, in our DFT code (90 atoms): 1,279 s on 16 vCPUs (AMD EPYC).", "RPBE single point of the cleaved cell, in our DFT code (90 atoms): 778 s on 32 vCPUs (AMD EPYC).", "r²SCAN single points of the bicrystal and the perfect crystal, in our DFT code (176 atoms): 2,505 s on 32 vCPUs (AMD EPYC)."]}